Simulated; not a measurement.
{"formula": "KLu(C2O4)2·4H2O", "space_group": "I4_1/a", "property": "spin–orbit splittings at the band edges", "method": {"name": "r²SCAN with spin–orbit coupling", "program": "dft", "known_error": "In our tests on 11 semiconductors with no atom heavier than tellurium, r²SCAN's split-off energies were typically 5% under the measured ones (in Carrier and Wei, arXiv:cond-mat/0403409), while its gaps are usually too narrow, and its spin splittings have had only one test against measurement (Sakano et al., arXiv:1205.3005)."}, "notes": ["The bands, and so the gap, were made self-consistent with spin–orbit coupling, with no atom moved.", "The crystal has an inversion, which with time reversal keeps every level twofold, so no band's spins are split.", "r²SCAN puts lutetium's filled 4f level too high, so it may form the valence top here or mix into it, where a real crystal's doesn't.", "Coordinates of k are in the reciprocal axes of the conventional cell.", "The remaining notes are on the crystal's structure and ground state.", "The gap in r²SCAN+rVV10 is typically 20 to 30% too narrow, by our tests."], "structure": {"origin_choice": 2, "cell": {"a": 11.264, "c": 8.66}, "sites": [["K", "4a", 0, 0.25, 0.125], ["Lu", "4b", 0, 0.25, 0.625], ["H", "16f", 0.0912, 0.006, 0.8632], ["H", "16f", 0.1684, 0.4991, -0.0125], ["C", "16f", 0.0041, 0.4763, 0.4172], ["O", "16f", 0.004, 0.053, 0.6887], ["O", "16f", 0.0107, 0.3665, 0.4022], ["O", "16f", 0.1478, 0.4561, 0.0822]], "relaxed_in": "r²SCAN+rVV10", "starting_structure": "a measured one from the Crystallography Open Database"}, "values": {"r²SCAN_gap_without_the_coupling_eV": 3.93, "r²SCAN_gap_with_the_coupling_eV": 3.91, "valence_top_at": "near k = (0, 0, 0.37)", "conduction_bottom_at": "Γ", "valence_spin_splitting_meV": 0, "valence_spin_splitting_coefficient_α_eV_Å": 0, "conduction_spin_splitting_meV": 0, "conduction_spin_splitting_coefficient_α_eV_Å": 0}, "ground_state": {"method": "r²SCAN+rVV10", "program": "dft", "energy_above_hull_meV_per_atom": 31, "magnetic_order": "none"}, "notes_on_the_results": {"notes": ["Without the coupling, the conduction edge at Γ has three levels within 223 meV. With it, the second pair of levels there lies 221 meV higher than the first, and the third 225 meV higher. The closest fit to one threefold level has a split-off energy of 5.9 meV. That doesn't count as a value, since unrelated levels can fit so small an energy by chance.", "Without the coupling, the valence edge isn't a threefold level that lies clear of the other bands, so it gets no split-off energy."]}, "run_times": {"this_property": ["r²SCAN single point (52 atoms, 3×3×3 k-mesh): 16 s on 4 vCPUs (AMD EPYC).", "r²SCAN single point (52 atoms, 96 k-points): 12 s on 16 vCPUs (AMD EPYC).", "r²SCAN single point with band energies, 2 runs (52 atoms, 3×3×3 k-mesh): 9 s (bands at 9 k-points) and 14 s (bands at 28 k-points) on 16 vCPUs (AMD EPYC).", "r²SCAN+SOC single point with band energies (52 atoms, 3×3×3 k-mesh, with a search for the band edges over many further k-points): 24 s on 16 vCPUs (AMD EPYC).", "Together these used 17 vCPU-minutes."]}}